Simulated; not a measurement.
{"formula": "TlY2CuTe4", "space_group": "Cmcm", "property": "relaxed structure and formation energy", "method": {"name": "r²SCAN+rVV10", "program": "our DFT code"}, "notes": ["A learned potential took the relaxation's first steps, and DFT finished it. No distortion of lower symmetry was looked for, except any that an order of spins or orbitals brings, so the crystal may be unstable against one.", "The values with spin–orbit coupling rest on a further run, with no atom moved. All the others leave it out. In our tests on six compounds, our DFT code and VASP differed by 0.01 eV per atom on average in the coupling's effect on the formation energy.", "The hull is built from a list of measured and predicted phases of these elements, in the same method. Most of those were relaxed by a learned potential and then loosely by DFT, which in a few left the potential's cell as it was.", "In our tests the cohesive energies of 22 transition metals missed by 0.4 eV per atom on average, and a compound carries its elements' errors in proportion.", "Without spin–orbit coupling, which lowers free atoms of Tl, Pb, Bi and Po, the cohesive energy is too high.", "A label such as Te1 counts that element's sites, in the structure's order.", "The formation energy is relative to hcp Tl, hcp Y (ferromagnetic in r²SCAN+rVV10, unlike the real metal; the moments lower that metal by about 40 meV per Y atom), fcc Cu and trigonal Te.", "Our list of phases has no other structure of this formula, so none was compared.", "r²SCAN+rVV10 puts Cu's and Ag's filled d levels too high, so such a compound's gap is typically 0.6 to 1.1 eV too narrow, and can close."], "values": {"formation_energy_eV_per_atom": -1.149, "energy_above_hull_meV_per_atom": 11, "cohesive_energy_eV_per_atom": 4.3, "band_gap_eV": 0.82, "gap_is_direct": false, "least_direct_gap_eV": 1.05, "density_g_per_cm3": 6.51, "volume_Å3_per_atom": 30.5, "magnetic_order": "none", "formation_energy_with_spin_orbit_eV_per_atom": -1.124, "band_gap_with_spin_orbit_eV": 0.72, "least_direct_gap_with_spin_orbit_eV": 0.99, "dimensions_of_bonding": 3, "is_polar": false, "nearest_neighbours_Å": {"Cu–Te": 2.62, "Y–Te": 3.02, "Tl–Te": 3.36}, "neighbours": {"Tl": "6 Te (2 at 3.36 and 4 at 3.44 Å) [TlTe₆ trigonal prism]", "Y": "6 Te at 3.02 to 3.12 Å [YTe₆ octahedron, angles 86 to 93°]", "Cu": "4 Te (2 at 2.62 and 2 at 2.63 Å) [CuTe₄ tetrahedron, angles 102 to 112°]", "Te1": "4 Y at 3.12 Å", "Te2": "2 Cu at 2.62 Å (112° apart), 2 Y at 3.02 Å and 2 Tl at 3.36 Å", "Te3": "1 Cu at 2.63 Å, 3 Y (2 at 3.05 and 1 at 3.10 Å) and 2 Tl at 3.44 Å"}, "shortest_distances_of_other_pairs_Å": {"Y–Cu": 3.56}, "lowest_mixture_of_other_formulas": [{"formula": "TlYTe2", "space_group": "R-3m", "share_of_atoms": 0.5, "formation_energy_eV_per_atom": -1.244, "structure_is_from": "the Materials Project"}, {"formula": "Y2Te3", "space_group": "Fddd", "share_of_atoms": 0.312, "formation_energy_eV_per_atom": -1.685, "structure_is_from": "the Materials Project"}, {"formula": "Cu7Te4", "space_group": "P-3m1", "share_of_atoms": 0.172, "formation_energy_eV_per_atom": -0.071, "structure_is_from": "OQMD"}, {"formula": "Cu", "share_of_atoms": 0.016}], "energy_above_that_mixture_meV_per_atom": 11}, "structure": {"cell": {"a": 4.331, "b": 14.82, "c": 15.204}, "sites": [["Tl", "4c", 0, 0.1137, 0.25], ["Y", "8f", 0, 0.3647, 0.0658], ["Cu", "4c", 0, 0.8416, 0.25], ["Te", "4a", 0, 0, 0], ["Te", "4c", 0, 0.4406, 0.25], ["Te", "8f", 0, 0.2704, 0.6158]], "relaxed_in": "r²SCAN+rVV10", "before_relaxation": {"source": "a calculated one from the Alexandria database", "space_group": "Cmcm", "cell": {"a": 4.36, "b": 15.017, "c": 15.369}, "sites": [["Tl", "4c", 0, 0.1158, 0.25], ["Y", "8f", 0, 0.3655, 0.0665], ["Cu", "4c", 0, 0.842, 0.25], ["Te", "4a", 0, 0, 0], ["Te", "4c", 0, 0.441, 0.25], ["Te", "8f", 0, 0.2689, 0.6146]]}}, "notes_on_the_results": {"notes": ["Through its 6 Te, Tl shares faces with 2 Tl, edges with 2 Y and 3 Cu, and corners with 12 Y and 2 Cu. Through its 6 Te, Y shares edges with 1 Tl, 5 Y and 2 Cu, and corners with 6 Tl, 3 Y (Y–Te–Y 136 to 180°) and 1 Cu. Through its 4 Te, Cu shares edges with 3 Tl and 4 Y, and corners with 2 Tl, 2 Y and 2 Cu (Cu–Te–Cu 112°).", "No moments survive from a start with parallel spins.", "The band gap is indirect, from Γ to the zone-boundary point k = (0, 1, 0). The least direct gap lies at the zone-boundary point k = (0, 1, 0). Here k is in the reciprocal axes of the conventional cell."], "on_the_method": {"known_error": "On compounds with a large volume per atom in our tests, it missed measured formation enthalpies by 0.06 eV per atom and volumes by 1.7% on average. Its competing phases and elements may have used any of our builds. Put on one zero, their energies agreed within 0.13 meV per atom in nine of ten, but about one magnetic run in fifty ended in another state."}}, "run_times": {"relaxation_and_ground_state": ["The learned potential PET-MAD, first guess at the structure, which DFT may not use (16 atoms): 12 s on 4 vCPUs (AMD EPYC).", "Our DFT code, r²SCAN+rVV10 single point, 2 runs (16 atoms, 24 k-points): 22 s and 47 s (spin-polarised) on 4 vCPUs (Intel Xeon).", "Our DFT code, r²SCAN+rVV10 single point (16 atoms, 96 k-points): 18 s on 16 vCPUs (Intel Xeon).", "Our DFT code, r²SCAN+rVV10 relaxation, 2 runs (16 atoms): 11 s (80 k-points, 2 steps) and 22 s (48 k-points, 7 steps) on 16 vCPUs (Intel Xeon).", "Our DFT code, r²SCAN+rVV10 single point with band energies, 2 runs (16 atoms, 48 k-points): 15 s (bands at 16 k-points) and 19 s (bands at 70 k-points) on 16 vCPUs (Intel Xeon).", "Our DFT code, r²SCAN+rVV10+SOC single point with band energies (16 atoms, 24 k-points, bands at 9 k-points): 38 s on 16 vCPUs (Intel Xeon).", "Together these used 38 vCPU-minutes."]}}